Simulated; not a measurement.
{"formula": "Sr4LaIn5", "space_group": "P4/mmm", "property": "Bader charges", "method": {"name": "r²SCAN, with Bader's analysis of the density", "program": "our DFT code", "known_error": "In our tests on over 100 crystals, our DFT code's and VASP's mean charges of an element differed by 0.01 e in the median, and by about 0.3 e at most, in perchlorates, where our DFT code's match a calculation with all the electrons."}, "notes": ["Sites are numbered by element in the order of the structure's list, and are given only where an element's atoms differ by 0.05 e or more.", "A Bader charge is not an oxidation state: in a salt it's usually smaller, and in an alloy it also counts how the atoms share the space.", "Our own script averages the atoms' charges, and gives any maximum of the density on a bond between two like atoms of a non-metal or metalloid to those atoms.", "Electrons between the atoms, as in an electride, count as an atom's unless the density has a maximum there."], "values": {"mean_charges_e": {"Sr": 1.28, "La": 1.2, "In": -1.26}, "charges_of_unlike_sites_e": {"In1": -1.26, "In2": -1.21, "In3": -1.32}, "mean_basin_volumes_Å3": {"Sr": 21.8, "La": 26.9, "In": 43.0}}, "structure": {"cell": {"a": 4.033, "c": 20.24}, "sites": [["Sr", "2g", 0, 0, 0.1975], ["Sr", "2g", 0, 0, 0.3991], ["La", "1a", 0, 0, 0], ["In", "1d", 0.5, 0.5, 0.5], ["In", "2h", 0.5, 0.5, 0.0941], ["In", "2h", 0.5, 0.5, 0.2983]], "relaxed_in": "r²SCAN", "starting_structure": "a calculated one from the Alexandria database"}, "ground_state": {"method": "r²SCAN", "program": "our DFT code", "energy_above_hull_meV_per_atom": 25, "magnetic_order": "none"}, "run_times": {"this_property": ["Our DFT code, r²SCAN single point with Bader charges (10 atoms, 288 k-points): 30 s on 4 vCPUs (Intel Xeon)."]}}